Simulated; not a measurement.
{"step": "CH3N(CH)CH2* → CH3NCH* + CH2*", "face": "Cu(111)", "about": "Part of a network of reactions for the thermal atomic layer deposition of Cu on itself. The slab was cut from the crystal at rev-vdW-DF2's lattice (a = 3.608 Å), and is 6.2 Å thick, with its lowest 50% of atoms held. In rev-vdW-DF2's tests of this slab with Cl, CO and an adatom, a finer k-mesh than the energies' moved an energy of adsorption by up to 0.02 eV (1.4%), a wider cell (where the site was the same) by 0.03 eV (2.2%), and more held layers by 0.04 eV (3.0%), where the percentages are of those energies' mean size.", "method": "Plane-wave PAW DFT in our DFT code. rev-vdW-DF2 made the structures and vibrations, from starts that learned potentials proposed, and r²SCAN+rVV10, optB88-vdW and RPBE are single points on those structures. optB88-vdW is close kin to rev-vdW-DF2, so their agreement shows little, and RPBE has no dispersion, so it binds large fragments too weakly. A star marks what is adsorbed. Each fragment is alone in its cell on a clean face, where a film that grows is crowded and rough. Energies are electronic, with no zero-point energy unless they say so. The slab is Cu64, with its lowest 32 atoms held, in a cell of 0.90 nm² by 25 Å, with a dipole correction. Its k-mesh is 2×2 shifted for structures and 4×4 shifted for energies, which are extrapolated from a Gaussian smearing of 0.2 eV. Each energy had a search for lower electronic states. rev-vdW-DF2's also tested for a magnet, and the other methods have spin only where it found one. Wavenumbers are with the slab held still, so by the reduced mass the stretch of a bond to one of its atoms is too low, by up to about half where that atom is much the lighter. Reactants and products are each at their lowest found, and apart, from runs that aren't among those timed here. Atoms count as bonded within 1.22 times the sum of their covalent radii plus 0.1 Å, and hollows of different stacking aren't told apart.", "search": "The learned potential PET-MAD began 18 scans and 40 guesses with the bonds half made, and refined the lowest, which it also tried at 24 other places. Another learned potential climbed from 32 copies of the lowest tops. DFT tried 2 of the lowest paths, and a lower one may exist. Moves between sites and conformers are taken to be faster than the step. One calculator jumped between all these structures, which is the likely cause of any warning on its trajectory's energy.", "known_errors": ["Against 15 barriers of small molecules on Ru, Rh, Ir and NiAl, derived from measurements (three are those of functionals that match molecular beams, one of them RPBE), the mean absolute error was 0.41 eV (46% of the mean size) in rev-vdW-DF2, 0.50 (55%) in r²SCAN+rVV10, 0.35 (39%) in optB88-vdW and 0.16 (18%) in RPBE. On average rev-vdW-DF2 put the 7 from the gas 0.56 eV (77%) too low, the 5 splittings on the surface 0.29 eV (31%) too low and the 3 recombinations 0.28 eV (22%) too high. In rev-vdW-DF2, 29 differences between them of over 0.2 eV (0.87 on average) were 58% off, and 86% had the right sign. So rev-vdW-DF2 missed our pass mark (0.2 eV and 25%, with differences under 50% off and 85% right in sign). RPBE met it. Trends between faces are barely tested. No measured case had a halogen, a precursor or a large ligand, or was on Mo or a silicide.", "A random 162 steps were searched again on PET-MAD alone, about three times as hard and from another seed. In rev-vdW-DF2 its top was over 0.1 eV lower (about 14% of a typical barrier) in 24, and that much higher in 11. Only 10 of the lower ones were converged saddles that lead to the products, and those were at most 0.5 eV lower.", "As a test of the program alone, VASP made r²SCAN+rVV10 single points on the same structures for 1099 steps of smaller fragments without spin. Its barriers differed from our DFT code's by a mean 0.004 eV (0.6% of their mean size), and by at most 0.03."], "outcome": "The top is a saddle that was converged on DFT's forces, with a negative curvature along its mode. DFT relaxations from its two sides gave the structures before and after it. Those could stop at 0.05 eV/Å, so either may be a shelf and no true minimum.", "top_above_the_reactants_eV": {"rev-vdW-DF2": 1.35, "r²SCAN+rVV10": 1.26, "optB88-vdW": 1.39, "RPBE": 1.52, "range": "0.26 eV, 19% of their mean size (0.13 eV without RPBE)"}, "reaction_energy_eV": {"rev-vdW-DF2": 0.54, "r²SCAN+rVV10": 0.32, "optB88-vdW": 0.57, "RPBE": 0.63, "range": "0.31 eV, 60% of their mean size (0.25 eV without RPBE)", "signs": "agree"}, "rates": {"about": "By transition-state theory, at kT/h over the highest in free energy of the top and the two sides, with no tunnelling, diffusion or count of equivalent paths. Where two fragments meet, a constant is per site, and is to be multiplied by both coverages. The adsorbate's atoms vibrate harmonically on a rigid slab, with imaginary modes and those under 50 cm⁻¹ raised to that, which understates the entropy of what is loosely bound.", "°C": [200, 300, 400], "forward": {"rev-vdW-DF2_zero_point_change_to_the_top_eV": -0.14, "rev-vdW-DF2_prefactor_over_the_top_at_300_°C_per_s": "5.3e+12", "log10_rate_constant_per_s": {"rev-vdW-DF2": [-0.2, 2.1, 3.8], "r²SCAN+rVV10": [0.8, 3.0, 4.5], "optB88-vdW": [-0.6, 1.8, 3.5], "RPBE": [-2.1, 0.6, 2.5], "range": [2.9, 2.4, 2.0], "range_without_RPBE": [1.4, 1.2, 1.0]}}, "backward": {"rev-vdW-DF2_zero_point_change_to_the_top_eV": 0.02, "rev-vdW-DF2_prefactor_over_the_top_at_300_°C_per_s": "1.4e+12", "log10_rate_constant_per_s": {"rev-vdW-DF2": [3.3, 4.9, 5.9], "r²SCAN+rVV10": [2.0, 3.7, 5.0], "optB88-vdW": [3.2, 4.7, 5.8], "RPBE": [2.4, 4.1, 5.3], "range": [1.3, 1.2, 0.9], "range_without_RPBE": [1.3, 1.2, 0.9]}}}, "in_rev-vdW-DF2": {"apart": {"CH3N(CH)CH2*": "C to 2 Cu; C to 1 Cu", "CH2*": "C to 3 Cu", "CH3NCH*": "C to 2 Cu; N to 1 Cu"}, "along_the_path": {"before": {"eV_against_the_top_on_the_structures_mesh": -1.36, "parting_N3–C4_Å": 1.45, "bonded": "C to 2 Cu; C to 1 Cu"}, "top": {"eV_against_the_top_on_the_structures_mesh": 0.0, "parting_N3–C4_Å": 2.08, "bonded": "C to 2 Cu; N to 1 Cu; C to 3 Cu"}, "after": {"eV_against_the_top_on_the_structures_mesh": -0.54, "parting_N3–C4_Å": 3.04, "bonded": "C to 2 Cu; N to 2 Cu; C to 3 Cu"}}, "at_the_top": {"bonds_to_the_slab_Å": {"C1–Cu(s)": [1.96, 2.21], "N3–Cu(s)": [2.05], "C4–Cu(s)": [2.07, 2.07, 2.1]}, "own_bonds_Å": {"C1–N3": 1.32, "N3–C7": 1.46}, "bader_charge_e": -0.62, "bader_charges_e": {"C1": 0.24, "N3": -1.05, "C4": -0.38, "C7": 0.33}, "work_function_eV": {"clean": 5.02, "with_it": 3.92}, "d_band_centre_of_the_bonded_atoms_when_clean_eV": -2.44, "largest_move_of_a_slab_atom_Å": 0.18, "wavenumbers_cm-1": "376i 84 115 131 158 204 275 299 321 402 459 571 708 755 877 932 1067 1086 1215 1296 1308 1393 1428 1434 2879 2905 2920 2977 2983 3024", "structure_Å": "C1 0.00 0.00 1.69; H2 0.77 0.14 2.47; N3 -0.94 -0.88 2.00; C4 -2.89 -0.34 1.52; H5 -3.35 -1.00 2.27; H6 -2.66 0.62 2.03; C7 -0.92 -1.70 3.21; H8 0.01 -2.29 3.23; H9 -1.77 -2.39 3.21; H10 -0.96 -1.05 4.11; Cu(s) 0.95 -1.12 0.04; Cu(s) -0.28 1.13 0.11; Cu(s) -1.67 -1.26 0.12; Cu(s) -4.19 -1.11 0.08; Cu(s) -2.93 1.08 0.01"}}, "run_times": ["a search for a fragment's poses with the learned potential PET-MAD (74 atoms): 375 s on 16 vCPUs (AMD EPYC).", "a search for a step's saddles with the learned potential PET-MAD (74 atoms): 1,128 s on 16 vCPUs (AMD EPYC).", "rev-vdW-DF2 search for a saddle and its ends in our DFT code, with the learned potential PET-MAD choosing the steps (74 atoms): 832 s on 16 vCPUs (AMD EPYC).", "rev-vdW-DF2 relaxation of a slab in our DFT code (64 atoms): 33 s on 16 vCPUs (AMD EPYC).", "rev-vdW-DF2 single point on a slab in our DFT code, with a search for lower electronic states, 3 runs (64 to 74 atoms): 22 to 534 s each on 16 vCPUs (AMD EPYC, Intel Xeon).", "r²SCAN+rVV10 single point on a slab in our DFT code, with a search for lower electronic states, 2 runs (64 to 74 atoms): 210 to 776 s each on 16 vCPUs (AMD EPYC, Intel Xeon).", "optB88-vdW single point on a slab in our DFT code, with a search for lower electronic states, 2 runs (64 to 74 atoms): 73 to 111 s each on 16 vCPUs (AMD EPYC, Intel Xeon).", "RPBE single point on a slab in our DFT code, with a search for lower electronic states, 2 runs (64 to 74 atoms): 50 to 76 s each on 16 vCPUs (AMD EPYC, Intel Xeon).", "searches for saddles and their ends with a learned potential, and not DFT (74 atoms): 21 s on one shared H100.", "rev-vdW-DF2 force constants of an adsorbate by finite differences in our DFT code, 2 runs (74 atoms): 498 to 660 s each on 16 vCPUs (AMD EPYC, Intel Xeon)."]}